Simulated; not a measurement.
{"formula": "Ti3Ir5", "space_group": "Cmmm", "property": "optical response and colour of a metal", "method": {"name": "r²SCAN", "program": "dft", "known_error": "In our tests on 21 metals, its reflectance near 633 nm missed the measured one by 4 percentage points in the median, but by 19 to 28 in copper, TiN and AuAl₂, and in an earlier test by 38 in VN."}, "notes": ["The spectrum is that of independent particles, without local fields or spin–orbit coupling. The free electrons' damping isn't calculated, but taken as 0.1 eV. The transitions between bands are smeared by 0.1 eV, and their lifetimes, which would smooth peaks and dips, are left out.", "A reflectance is a flat surface's at normal incidence, and the colour is that of its mirror reflection in daylight. They and ε are means over polarisations. The film is free-standing and has that mean ε, and the sunlight is AM1.5G. The sphere is far smaller than the wavelength, and a value for a range is a mean over photon energy.", "The lowest plasmon is taken as the first energy at which ε₁ rises through zero with an ε₂ under 2, or under 5 if that zero is sharp. The strongest peak of energy loss can lie far higher. Over 8 eV ε₁ often grazes zero, so the plasmon can be many eV wide, and another zero could have counted. Its energy hasn't been tested against measurement."], "values": {"unscreened_plasma_energy_of_free_electrons_eV": 3.68, "least_unscreened_plasma_energy_over_polarisations_eV": 3.57, "polarisation_of_plasmon_and_onset": "none, as they are those of the mean ε", "lowest_plasmon_eV": 12.95, "interband_onset_eV": null, "reflectance_percent": {"450 nm": 60, "550 nm": 59, "633 nm": 56, "650 nm": 56}, "permittivity_at_633_nm": {"ε1": 17, "ε2": 31}, "interband_ε2": {"0.5 eV": 41, "0.75 eV": 29, "1 eV": 34, "1.25 eV": 37, "1.5 eV": 32, "2 eV": 31, "3 eV": 31, "5 eV": 12}, "colour_CIELAB": {"L*": 81, "a*": -1, "b*": -2, "C*": 2}, "sunlight_absorbed_by_an_opaque_piece_percent": 41, "daylight_through_a_10_nm_film_percent": 11, "width_of_hyperbolic_range_eV": 0.0, "absorption_of_a_small_sphere_in_water_um2_per_um3": {"400 to 700 nm": 6.8, "700 to 1350 nm": 3.0}, "mean_interband_ε2_from_800_to_2500_nm": 34}, "structure": {"cell": {"a": 7.204, "b": 8.071, "c": 4.022}, "sites": [["Ti", "2a", 0, 0, 0], ["Ti", "4j", 0, 0.2854, 0.5], ["Ir", "2b", 0.5, 0, 0], ["Ir", "4e", 0.25, 0.25, 0], ["Ir", "4h", 0.2209, 0, 0.5]], "relaxed_in": "r²SCAN", "starting_structure": "a calculated one from the Alexandria database"}, "ground_state": {"method": "r²SCAN", "program": "dft", "energy_above_hull_meV_per_atom": 0, "magnetic_order": "none"}, "notes_on_the_results": {"notes": ["The free electrons' plasma energy is 3.68 eV (3.6 along a, 3.8 along b and 3.6 along c). The mean ε₁ first rises through zero at 0.62 eV, but with an ε₂ of 39 that is too damped to count as a plasmon. The lowest zero that is sharp, or has little loss, is the plasmon at 12.95 eV.", "Up to 8 eV, the mean ε₂ of the transitions between bands has local peaks of 39 at 1.2 eV and 37 at 2.4 eV. It is already over 1 at 0.3 eV, the lowest energy that is looked at, so no onset is given. A clear window, in which it stays under 1 just above the plasmon, is looked for only where the plasmon lies under 5 eV.", "At 633 nm, depending on the polarisation, it reflects 57% along a, 53% along b and 59% along c, a contrast of 7 points by the unrounded values.", "The absorption of a small sphere of it in water has no strong, clear peak between 0.5 and 5 eV, but rises to 39 μm² per μm³ by 5 eV. The sphere's plasmon needs ε₁ near −3.5 and a small ε₂.", "From 2.79 eV to 3.41 eV, ε₁ is negative for one polarisation and positive for another, and that is the widest of several such stretches. But to count as hyperbolic it has to be larger in size than ε₂ in both, and no such range is 0.05 eV wide. Within that stretch it comes nearest at 2.92 eV, where ε is 2.9 + 31i along a, 2.1 + 35i along b and −1.6 + 31i along c."]}, "run_times": {"this_property": ["r²SCAN single point with independent-particle optics (8 atoms, 512 k-points, 77 empty bands): 13 min on 4 vCPUs (AMD EPYC)."]}}